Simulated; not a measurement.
{"formula": "SrAuSi", "space_group": "P2_13", "property": "relaxed structure and formation energy", "method": {"name": "r²SCAN", "program": "our DFT code", "known_error": "On alloys and other crystals with few anions or none in our tests, it missed measured formation enthalpies by 0.05 eV per atom and volumes by 1.5% on average. Its competing phases and elements may have used any of our builds. Put on one zero, their energies agreed within 0.13 meV per atom in nine of ten, but about one magnetic run in fifty ended in another state."}, "notes": ["A learned potential took the relaxation's first steps, and DFT finished it. No distortion of lower symmetry was looked for, except any that an order of spins or orbitals brings, so the crystal may be unstable against one.", "The values with spin–orbit coupling rest on a further run, with no atom moved. All the others leave it out. In our tests on six compounds, our DFT code and VASP differed by 0.01 eV per atom on average in the coupling's effect on the formation energy.", "The hull is built from a list of measured and predicted phases of these elements, in the same method. Most of those were relaxed by a learned potential and then loosely by DFT, which in a few left the potential's cell as it was.", "In our tests the cohesive energies of 22 transition metals missed by 0.4 eV per atom on average, and a compound carries its elements' errors in proportion.", "The formation energy is relative to fcc Sr (ferromagnetic in r²SCAN, unlike the real metal; the moments lower that metal by about 8 meV per Sr atom), fcc Au and diamond Si."], "caution": "Some of these results are doubtful; see the notes after them.", "values": {"formation_energy_eV_per_atom": -0.683, "energy_above_hull_meV_per_atom": 43, "cohesive_energy_eV_per_atom": 3.98, "band_gap_eV": 0.0, "states_at_fermi_level_per_eV_per_atom": 0.2, "unenhanced_sommerfeld_coefficient_mJ_per_K2_per_mol_of_atoms": 0.48, "density_g_per_cm3": 7.1, "volume_Å3_per_atom": 24.37, "magnetic_order": "none", "formation_energy_with_spin_orbit_eV_per_atom": -0.706, "band_gap_with_spin_orbit_eV": 0.0, "states_at_fermi_level_with_spin_orbit_per_eV_per_atom": 0.21, "dimensions_of_bonding": 3, "is_polar": false, "nearest_neighbours_Å": {"Au–Si": 2.43, "Sr–Si": 3.21}, "neighbours": {"Sr": "4 Si (3 at 3.21 and 1 at 3.31 Å), 7 Au (1 at 3.45, 3 at 3.47 and 3 at 3.68 Å) and 6 Sr at 4.08 Å [3 more Si at 4.07 Å]", "Au": "3 Si at 2.43 Å and 7 Sr (1 at 3.45, 3 at 3.47 and 3 at 3.68 Å)", "Si": "3 Au at 2.43 Å and 4 Sr (3 at 3.21 and 1 at 3.31 Å)"}, "lowest_mixture_of_other_formulas": [{"formula": "Sr2AuSi3", "space_group": "Fmmm", "share_of_atoms": 0.667, "formation_energy_eV_per_atom": -0.692, "structure_is_from": "OQMD"}, {"formula": "SrAu2", "space_group": "Imma", "share_of_atoms": 0.333, "formation_energy_eV_per_atom": -0.793, "structure_is_from": "the Materials Project"}], "energy_above_that_mixture_meV_per_atom": 43}, "structure": {"cell": {"a": 6.638}, "sites": [["Sr", "4a", 0.1086, 0.1086, 0.1086], ["Au", "4a", 0.4088, 0.4088, 0.4088], ["Si", "4a", 0.8206, 0.8206, 0.8206]], "relaxed_in": "r²SCAN", "before_relaxation": {"source": "a calculated one from the Alexandria database", "space_group": "P2_13", "cell": {"a": 6.68}, "sites": [["Sr", "4a", 0.1057, 0.1057, 0.1057], ["Au", "4a", 0.4093, 0.4093, 0.4093], ["Si", "4a", 0.8182, 0.8182, 0.8182]]}}, "notes_on_the_results": {"notes": ["The states at the Fermi level are averaged over about 0.1 eV. Its bands overlap so little that this average may be what gives it most of them, so they and the Sommerfeld coefficient are only rough.", "Another structure of this formula, one built by analogy with a form of BaAuSi, in space group P-6m2, lies 23 meV per atom below the crystal. That structure has a formation energy of −0.706 eV per atom and 24.6 Å³ per atom, and is listed with 3 atoms in its primitive cell. On its own mesh of k-points, that structure's gap is zero in r²SCAN.", "No lower state came from starting with parallel spins.", "It has no gap, as the valence and conduction bands overlap, by at least 0.14 eV.", "With spin–orbit coupling it has no gap, as the valence and conduction bands overlap by at least 0.14 eV. Without it there is none, as they overlap by at least 0.14 eV. The two overlaps come from different k-points, so a change in them needn't all be the coupling's."]}, "run_times": {"relaxation_and_ground_state": ["The learned potential PET-MAD, first guess at the structure, which DFT may not use (12 atoms): 13 s on 4 vCPUs (AMD EPYC).", "Our DFT code, r²SCAN single point, 5 runs (12 atoms): from 15 s (108 k-points, light settings) to 46 s (432 k-points) on 4 vCPUs (Intel Xeon), summing to 2.4 min.", "Our DFT code, r²SCAN relaxation (12 atoms, 128 k-points, 5 steps): 14 s on 16 vCPUs (Intel Xeon).", "Our DFT code, r²SCAN single point with band energies, 2 runs (12 atoms, 250 k-points): 14 s (bands at 58 k-points) and 27 s (bands at 163 k-points) on 16 vCPUs (Intel Xeon).", "Our DFT code, r²SCAN single point with band energies, 2 runs (12 atoms, 250 k-points): 35 s (bands at 10 k-points) and 41 s (bands at 12 k-points) on 4 vCPUs (Intel Xeon).", "Our DFT code, r²SCAN single point with density of states (12 atoms, 54 k-points, 432-point k-mesh for the density of states): 32 s on 4 vCPUs (Intel Xeon).", "Our DFT code, r²SCAN+SOC single point with density of states (12 atoms, 54 k-points, 432-point k-mesh for the density of states): 27 s on 16 vCPUs (Intel Xeon).", "Our DFT code, r²SCAN+SOC single point with band energies (12 atoms, 54 k-points, bands at 9 k-points): 22 s on 16 vCPUs (Intel Xeon).", "Together these used 46 vCPU-minutes."]}}